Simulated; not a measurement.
{"formula": "CoSbS2", "space_group": "R-3m", "property": "relaxed structure and formation energy", "method": {"name": "r²SCAN", "program": "dft", "known_error": "On compounds other than oxides and halides in our tests, it missed measured formation enthalpies by 0.06 eV per atom and volumes by 1.6% on average. Its competing phases and elements may have used any of our builds. Put on one zero, their energies agreed within 0.13 meV per atom in nine of ten, but about one magnetic run in fifty ended in another state."}, "notes": ["A learned potential took the relaxation's first steps, and DFT finished it. No distortion of lower symmetry was looked for, except any that an order of spins or orbitals brings, so the crystal may be unstable against one.", "The values with spin–orbit coupling rest on a further run, with no atom moved. All the others leave it out.", "The hull is built from a list of measured and predicted phases of these elements, in the same method. Most of those were relaxed by a learned potential and then loosely by DFT, which in a few left the potential's cell as it was.", "In our tests the cohesive energies of 22 transition metals missed by 0.4 eV per atom on average, and a compound carries its elements' errors in proportion.", "The states at the Fermi level are averaged over about 0.1 eV.", "Our list of phases has no other structure of this formula, so none was compared."], "values": {"formation_energy_eV_per_atom": -0.345, "energy_above_hull_meV_per_atom": 56, "cohesive_energy_eV_per_atom": 3.64, "band_gap_eV": 0.0, "states_at_fermi_level_per_eV_per_atom": 0.16, "unenhanced_sommerfeld_coefficient_mJ_per_K2_per_mol_of_atoms": 0.37, "density_g_per_cm3": 5.37, "volume_Å3_per_atom": 18.94, "magnetic_order": "none", "formation_energy_with_spin_orbit_eV_per_atom": -0.344, "band_gap_with_spin_orbit_eV": 0.0, "states_at_fermi_level_with_spin_orbit_per_eV_per_atom": 0.16, "dimensions_of_bonding": 3, "is_polar": false, "nearest_neighbours_Å": {"Co–S": 2.25, "Sb–S": 2.73}, "neighbours": {"Co": "6 S at 2.25 Å [CoS₆ octahedron, angles 83 to 97°]", "Sb": "2 S at 2.73 Å (180° apart)", "S": "3 Co at 2.25 Å and 1 Sb at 2.73 Å"}, "shortest_distances_of_other_pairs_Å": {"Co–Co": 3.36, "Sb–Sb": 3.36}, "lowest_mixture_of_other_formulas": [{"formula": "Sb2S3", "space_group": "Pnma", "share_of_atoms": 0.341, "formation_energy_eV_per_atom": -0.304, "structure_is_from": "the Materials Project"}, {"formula": "CoSbS", "space_group": "Pbca", "share_of_atoms": 0.341, "formation_energy_eV_per_atom": -0.37, "structure_is_from": "the Materials Project"}, {"formula": "Co3S4", "space_group": "Fd-3m", "share_of_atoms": 0.318, "formation_energy_eV_per_atom": -0.541, "structure_is_from": "the Materials Project"}], "energy_above_that_mixture_meV_per_atom": 56}, "structure": {"cell": {"a": 3.364, "c": 23.197}, "sites": [["Co", "3a", 0, 0, 0], ["Sb", "3b", 0, 0, 0.5], ["S", "6c", 0, 0, 0.3825]], "relaxed_in": "r²SCAN", "before_relaxation": {"source": "a calculated one from the Alexandria database", "space_group": "R-3m", "cell": {"a": 3.377, "c": 23.147}, "sites": [["Co", "3a", 0, 0, 0], ["Sb", "3b", 0, 0, 0.5], ["S", "6c", 0, 0, 0.3819]]}}, "notes_on_the_results": {"notes": ["Through its 6 S, Co shares edges with 6 Co. That count leaves out Sb.", "The formation energy is relative to ferromagnetic fcc Co (lower in r²SCAN than its usual form), rhombohedral Sb and orthorhombic S₈.", "No lower state came from starting with parallel or opposed spins."]}, "run_times": {"relaxation_and_ground_state": ["The learned potential PET-OMat, first guess at the structure, which DFT may not use (4 atoms): 10 s on 4 vCPUs (AMD EPYC).", "r²SCAN single point, 9 runs: from 5 s (4 atoms, 512 k-points, light settings) to 15 s (8 atoms, 200 k-points, spin-polarised, light settings) on 4 vCPUs, summing to 83 s.", "r²SCAN single point, 2 runs (8 atoms, 256 k-points, spin-polarised, light settings): 6 to 7 s each on 16 vCPUs (AMD EPYC).", "r²SCAN relaxation (4 atoms, 578 k-points, 6 steps): 14 s on 4 vCPUs (Intel Xeon).", "r²SCAN relaxation (4 atoms, 3,200 k-points, 5 steps): 12 s on 16 vCPUs (AMD EPYC).", "r²SCAN single point with band energies (4 atoms, 722 k-points, bands at 319 k-points): 11 s on 4 vCPUs (Intel Xeon).", "r²SCAN single point with density of states (4 atoms, 2,646 k-points): 30 s on 4 vCPUs (Intel Xeon).", "r²SCAN+SOC single point with density of states (4 atoms, 2,646 k-points): 9 s on 16 vCPUs (AMD EPYC).", "Together these used 19 vCPU-minutes."]}}